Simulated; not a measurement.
{"formula": "Nd3MoO7", "space_group": "P2_12_12_1", "property": "band gap and magnetic moments under pressure", "method": {"name": "r²SCAN+U (U = 2.7 eV on Mo), from cells of slightly less and more volume with the shape and atoms relaxed, at 0 K", "program": "our DFT code", "known_error": "In our tests of r²SCAN on nine mostly stiff crystals without moments, the gap's dE/d ln V was on average 1.0 eV from the measured one and its dE/dP 7 meV per GPa, though a soft crystal's error per GPa can be many times that, and those tests say nothing of a magnet's slopes; none of those tests used our PAW files with 4f in the core."}, "notes": ["The remaining notes are on the crystal's structure and ground state.", "Nd is calculated as trivalent, with its 4f electrons held in the core, so their moment and levels are left out. Its PAW file is pslibrary's, regenerated with an added f projector that was set by agreement with VASP.", "The gap in r²SCAN+U may be too narrow, but a U on Mo or W can also open a gap in a crystal that is really a metal.", "r²SCAN+U can choose the wrong magnetic order, or give one to a crystal that really has none.", "A U can give moments to a compound with one d electron that really has none, as it does the metal SrVO₃, and VO₂, whose ions really pair."], "structure": {"cell": {"a": 7.596, "b": 7.631, "c": 10.868}, "sites": [["Nd", "4a", 0.0047, 0.0414, 0.2838], ["Nd", "4a", 0.0037, 0.5559, 0.7703], ["Nd", "4a", 0.237, 0.2096, 0.0048], ["Mo", "4a", 0.2497, 0.2541, 0.4996], ["O", "4a", 0.001, 0.2876, 0.8676], ["O", "4a", 0.005, 0.6656, 0.9938], ["O", "4a", 0.0153, 0.7555, 0.3673], ["O", "4a", 0.196, 0.3752, 0.3572], ["O", "4a", 0.2157, 0.4392, 0.6229], ["O", "4a", 0.2135, 0.9273, 0.1226], ["O", "4a", 0.2106, 0.9604, 0.8778]], "relaxed_in": "r²SCAN+U (U = 2.7 eV on Mo)", "starting_structure": "a calculated one from the Materials Project"}, "values": {"gap_slope_with_pressure_meV_per_GPa": null, "gap_slope_with_log_volume_eV": null, "least_direct_gap_slope_with_log_volume_eV": null, "log_moment_slope_with_log_volume": null, "hydrostatic_bulk_modulus_GPa": null}, "ground_state": {"method": "r²SCAN+U", "program": "our DFT code", "energy_above_hull_meV_per_atom": 0, "band_gap_eV": 1.68, "magnetic_order_without_4f_moments": "antiferromagnetic"}, "notes_on_the_results": {"notes": ["Under pressure the structure rearranges, with atoms moving by up to 0.13 Å, so the numbers that follow may be far off, and don't count as results. With 2% less and more volume (steps of 0.02 in ln V), and the shape and atoms relaxed, in the same magnetic order, the pressure changes by +2.48 and −2.11 GPa, which is a bulk modulus of 115 GPa. Each 1% of volume changes a by 0.18%, b by 0.61% and c by 0.21%. The r²SCAN+U gap changes by +8 meV when squeezed and by −37 meV when stretched. Those make no single slope. The squeezed side alone gives a dE/d ln V of −0.42 eV and the stretched side −1.87, and neither counts as a result. The least direct gap changes by +9 meV when squeezed and by −43 meV when stretched. Those make no single slope. The squeezed side alone gives a dE/d ln V of −0.45 eV and the stretched side −2.17, and neither counts as a result. The integral of the spin density's size, which is 0.10 μB per atom, changes by −0.40% when squeezed and by −0.06% when stretched, so d ln m/d ln V is 0.09."]}, "run_times": {"this_property": ["Our DFT code, r²SCAN+U relaxation in a fixed cell, 8 runs (44 atoms, 72 k-points, spin-polarised): from 2.5 min (4 steps) to 16 min (9 steps) on 16 vCPUs, summing to 71 min.", "Our DFT code, r²SCAN+U single point with band energies, 3 runs (44 atoms, 72 k-points, spin-polarised): from 2.7 min (bands at 40 k-points) to 4.6 min (bands at 39 k-points) on 16 vCPUs (Intel Xeon), summing to 11 min.", "Together these used 22 vCPU-hours."]}}